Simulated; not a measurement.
{"formula": "MgSO3·6H2O", "space_group": "R3", "property": "effective masses", "method": {"name": "r²SCAN+rVV10 without spin–orbit coupling or phonons, as the bare bands' conductivity masses, averaged over each edge's carriers at 300 K", "program": "The DFT code and BoltzTraP2 26.3.1"}, "notes": ["A carrier's mass is the harmonic mean over directions.", "The distance to the next band is the least at one k-point, among the states within 0.1 eV of the edge.", "A density-of-states mass gives the effective density of states at 300 K, and can lie under the conductivity mass where a band isn't parabolic.", "Coordinates of k are in the reciprocal axes of the conventional cell.", "The remaining notes are on the crystal's structure and ground state.", "In a crystal of molecules, the gap in r²SCAN+rVV10 was typically 35 to 45% narrower than by G₀W₀ in our tests."], "caution": "Some of these results are doubtful; see the notes after them.", "structure": {"cell": {"a": 8.729, "c": 9}, "sites": [["Mg", "3a", 0, 0, -0.0021], ["H", "9b", 0.0143, 0.5977, 0.7869], ["H", "9b", 0.026, 0.8438, 0.2485], ["H", "9b", 0.035, 0.4793, 0.5042], ["H", "9b", 0.1269, 0.3626, 0.5015], ["S", "3a", 0, 0, 0.5034], ["O", "9b", 0.0009, 0.8101, 0.1419], ["O", "9b", 0.0524, 0.8725, 0.4309], ["O", "9b", 0.1318, 0.4676, 0.5465]], "relaxed_in": "r²SCAN+rVV10", "starting_structure": "a measured one from the Crystallography Open Database"}, "values": {"electron_mass_mₑ": 0.91, "electron_masses_by_direction_mₑ": {"in the ab plane": 0.81, "along c": 1.2}, "electron_density_of_states_mass_mₑ": 0.9, "effective_density_of_conduction_states_at_300_K_per_cm3": 2.1e+19, "conduction_bottom_at": "Γ", "distance_to_the_next_conduction_band_eV": 1.21, "hole_mass_mₑ": 18, "hole_masses_by_direction_mₑ": {"in the ab plane": 22, "along c": 13}, "hole_density_of_states_mass_mₑ": 13, "effective_density_of_valence_states_at_300_K_per_cm3": 1.2e+21, "valence_top_at": "zone-boundary point k = (0, 1, 0.5)", "distance_to_the_next_valence_band_eV": 0.87}, "ground_state": {"method": "r²SCAN+rVV10", "program": "dft", "energy_above_hull_meV_per_atom": 17, "magnetic_order": "none"}, "notes_on_the_results": {"on_the_method": {"known_error": "We have no test on crystals of molecules or on bands as narrow as its holes', whose masses depend strongly on the functional, and whose real carriers often hop as small polarons."}}, "run_times": {"this_property": ["r²SCAN+rVV10 single point with band energies, 5 runs (23 atoms, 54 k-points): from 8 s (bands at 50 k-points) to 19 s (bands at 320 k-points) on 16 vCPUs (AMD EPYC), summing to 61 s.", "BoltzTraP2, band interpolation and Boltzmann transport (23 atoms, 2 bands, 217 irreducible k-points): 4 s on 4 vCPUs (AMD EPYC).", "Together these used 17 vCPU-minutes."]}}